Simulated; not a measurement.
{"formula": "Ca5MnSe6", "space_group": "C2/m", "property": "lattice thermal conductivity", "of": {"temperature_K": 300}, "method": {"name": "the phonons' Boltzmann equation with three-phonon, four-phonon and isotope scattering but none by spins, and wave-like tunnelling between branches, on forces from r²SCAN+rVV10", "program": "The DFT code, phono3py 4.13 and FourPhonon 1.3, with our own scripts for the force constants", "known_error": "In our test of r²SCAN near 300 K on 44 crystals that are bonded in three dimensions, it lay typically 13% above single crystals' measured values and 50% above polycrystals', and one in ten was off by a factor of 2. None of those was a metal or a magnet, or held hydrogen."}, "notes": ["The crystal is taken as perfectly ordered, and any mixing of its elements on one kind of site, as in a solid solution, would usually lower the conductivity, and greatly if their masses differ widely.", "The conductivity is a mean over directions, for the perfect lattice as it is at 0 K, whether or not that survives to this temperature.", "The force constants were fitted to the forces in 58 randomly displaced supercells, with Born charges found by perturbation theory with PBEsol+U, on the crystal as relaxed in that, with a U of 3.9 eV on Mn.", "The forces are those of the antiferromagnetic state that was calculated, at 0 K. Heat that the spins carry is left out, and so is their scattering of phonons. That scattering would lower the lattice's part, above all where the spins are disordered. In our test at 300 K, MnF₂, MnO and MnTe, and NiO and Fe₂O₃ with a U, came out at 0.7 to 1.4 times their measured conductivities, but Cr₂O₃ at 3.4 times.", "The strongest bonds set the cubic forces' share, which says little of a loosely held atom.", "The carriers' medians are weighted by the heat that each mode carries, and that of the free path needn't be the product of the other two. These medians follow whichever modes still carry the heat, so more scattering can raise them.", "Branches are counted from the lowest at each wavevector.", "The phonons' mesh has 810 wavevectors, and a listed mode's share of the heat is that of all its equivalent wavevectors together. The modes nearest Γ also stand for the longer waves that the mesh misses, so their shares, and those of the lowest frequencies, depend on the mesh. The four-phonon rates are sampled at random, so the lifetime and share of a mode that is scattered mostly that way can be far off.", "Tunnelling between branches is in the conductivity, and is left out of the shares of the heat and of the medians.", "This cell is nearly made up of copies of a smaller one, whose branches it folds together, so tunnelling's share isn't settled. In our test, on structures that a learned potential relaxed and with its forces, practically pure MgO, Si and AlN in cells of 16 to 64 atoms got 11 to 25% less conductivity than in their own cells, and up to 22% of it counted as tunnelling, against under 1%.", "An element's sites are numbered in the order in which the structure lists them.", "The heat capacity and the diffusivity too are the vibrations' alone.", "Wavevectors q are in the reciprocal axes of the conventional cell. After ≡ comes the shortest equivalent one.", "The remaining notes are on the crystal's structure and ground state.", "Without a U, the gap in r²SCAN+rVV10 of a compound with moments on an open d shell can be several times too narrow.", "r²SCAN+rVV10 can choose the wrong magnetic order, or give one to a crystal that really has none."], "values": {"conductivity_W_per_m_K": 4.4, "conductivity_by_axis_W_per_m_K": {"a": 4.5, "b": 4.2, "c": 4.6}, "principal_conductivities_W_per_m_K": [4.1, 4.2, 4.8], "isotopically_pure_conductivity_W_per_m_K": 4.4, "conductivity_in_100_nm_grains_W_per_m_K": 2.9, "conductivity_by_axis_within_one_100_nm_grain_W_per_m_K": {"a": 3.0, "b": 2.7, "c": 3.1}, "frequency_below_which_heat_is_carried_in_100_nm_grains_cm-1": {"50%": 68, "90%": 159}, "percent_of_heat_by_the_lowest_three_branches_in_100_nm_grains": 61, "lattice_thermal_diffusivity_mm2_per_s": 2.7, "isochoric_heat_capacity_MJ_per_m3_K": 1.59, "heat_carriers": {"median_free_path_nm": 35, "median_speed_km_per_s": 2.4, "median_lifetime_ps": 14, "percent_of_heat_capacity_that_carries_half_the_heat": 1.2}, "frequency_below_which_heat_is_carried_cm-1": {"50%": 54, "90%": 142}, "percent_of_heat_by_frequency_cm-1": {"0 to 20": 11, "20 to 40": 23, "40 to 60": 24, "60 to 80": 16, "80 to 100": 4, "100 to 120": 4, "120 to 140": 7, "140 to 160": 4, "160 to 180": 1, "180 to 200": 1, "over 200": 4}, "percent_of_heat_by_branch": {"1": 43, "2": 16, "3": 15, "4": 1, "5": 1, "6": 1, "7 to 36": 23}, "modes_that_carry_the_most_heat": [{"branch": 1, "at": "q = (0, 1/5, 0)", "equivalent_wavevectors": 2, "frequency_cm-1": 15, "speed_km_per_s": 2.7, "lifetime_ps": 340, "percent_of_heat": 4.0}, {"branch": 2, "at": "q = (1/9, 0, −1/9)", "equivalent_wavevectors": 2, "frequency_cm-1": 17, "speed_km_per_s": 2.6, "lifetime_ps": 290, "percent_of_heat": 3.1}, {"branch": 1, "at": "q = (1/9, 0, −1/9)", "equivalent_wavevectors": 2, "frequency_cm-1": 17, "speed_km_per_s": 2.6, "lifetime_ps": 280, "percent_of_heat": 3.0}, {"branch": 1, "at": "q = (1/9, 1/5, 0)", "equivalent_wavevectors": 4, "frequency_cm-1": 21, "speed_km_per_s": 2.7, "lifetime_ps": 110, "percent_of_heat": 2.0}, {"branch": 1, "at": "q = (0, 1/5, 1/9)", "equivalent_wavevectors": 4, "frequency_cm-1": 21, "speed_km_per_s": 2.7, "lifetime_ps": 100, "percent_of_heat": 2.0}, {"branch": 1, "at": "q = (1/9, 1/5, 1/9)", "equivalent_wavevectors": 4, "frequency_cm-1": 28, "speed_km_per_s": 2.5, "lifetime_ps": 120, "percent_of_heat": 1.7}, {"branch": 3, "at": "q = (0, 0, 1/9)", "equivalent_wavevectors": 2, "frequency_cm-1": 27, "speed_km_per_s": 4.8, "lifetime_ps": 42, "percent_of_heat": 1.5}, {"branch": 3, "at": "q = (1/9, 0, 0)", "equivalent_wavevectors": 2, "frequency_cm-1": 26, "speed_km_per_s": 4.8, "lifetime_ps": 43, "percent_of_heat": 1.5}], "heat_capacity_weighted_anharmonic_linewidth_percent_of_frequency": 2.0, "that_linewidth_without_four_phonon_scattering_percent": 0.9, "cubic_forces_at_classical_thermal_displacements_percent_of_harmonic": 19, "four_phonon_percent_of_heat_carrying_phonons_scattering": 22, "tunnelling_percent_of_conductivity": null}, "structure": {"cell": {"a": 7.141, "b": 12.372, "c": 7.139, "beta": 109.48}, "sites": [["Ca", "2a", 0, 0, 0], ["Ca", "4g", 0, 0.3321, 0], ["Ca", "4h", 0, 0.1663, 0.5], ["Mn", "2d", 0, 0.5, 0.5], ["Se", "4i", 0.2598, 0, 0.742], ["Se", "8j", 0.2421, 0.3389, 0.7432]], "relaxed_in": "r²SCAN+rVV10", "starting_structure": "a calculated one from the Alexandria database"}, "ground_state": {"method": "r²SCAN+rVV10", "program": "dft", "energy_above_hull_meV_per_atom": 33, "magnetic_order": "antiferromagnetic"}, "notes_on_the_results": {"notes": ["The direction of the lowest principal value lies 32° from the normal to b and c.", "The conductivity would be 42% higher without four-phonon scattering, and 1% higher in the relaxation-time approximation.", "Our own correction for the longest sound waves, which phono3py's mesh samples poorly, gives 9% of the conductivity.", "The grains' walls are taken to scatter every phonon. The conductivity in grains includes 0.41 W/(m K) of tunnelling, which was calculated again with the walls' scattering added to the modes' widths. The values by axis within one grain include tunnelling.", "Tunnelling isn't calculated again for the mean values without four-phonon scattering and with one isotope of each element, but is held at 0.41 W/(m K).", "By the fitted force constants, the lowest optical mode at Γ is 93 cm⁻¹, with 86% of its kinetic energy on Mn; and the lowest mode of the waves that double the cell, at the zone-boundary point q = (1, 0, 0) ≡ (0, 1, 0), is 67 cm⁻¹, with 60% of its kinetic energy on Se (40% on Se1 and 20% on Se2), 22% on Mn and 18% on Ca. A mode can be low because its atoms are heavy, so these shares needn't show which atom is held most loosely.", "A separate calculation of its harmonic spectrum, by frozen waves, found no imaginary mode at its own wavevectors.", "The remaining notes are on the crystal's structure and ground state.", "The spins lie 7.1 Å or more apart and hardly couple, so they would be paramagnetic at all but the lowest temperatures."]}, "run_times": {"this_property": ["Drawing of randomly displaced supercells: 2 s on 4 vCPUs (AMD EPYC).", "r²SCAN+rVV10 single point, 62 runs (spin-polarised): from 27 s (72 atoms, 3 k-points) to 2.8 min (120 atoms, 6 k-points) on 16 vCPUs (AMD EPYC), summing to 87 min.", "PBEsol+U single point (24 atoms, 24 k-points, spin-polarised): 32 s on 4 vCPUs (AMD EPYC).", "PBEsol+U single point (24 atoms, 75 k-points, spin-polarised): 21 s on 16 vCPUs (AMD EPYC).", "PBEsol+U relaxation (24 atoms, 24 k-points, spin-polarised, 4 steps): 19 s on 16 vCPUs (AMD EPYC).", "PBEsol+U single point with band energies, 2 runs (24 atoms, 75 k-points, spin-polarised): 47 s (bands at 47 k-points) and 67 s (bands at 69 k-points) on 16 vCPUs (AMD EPYC).", "PBEsol+U DFPT permittivity and Born charges with their ground state (24 atoms, 30 k-points, further k-points of its own for the field's response, spin-polarised): 1.9 min on 16 vCPUs (AMD EPYC).", "phono3py and FourPhonon, phonon Boltzmann transport with three-phonon scattering and randomly sampled four-phonon processes, after a fit of force constants to given forces (12 atoms, 810 three-phonon q-points): 7.5 min on 16 vCPUs (AMD EPYC).", "Together these used 26 vCPU-hours."]}}